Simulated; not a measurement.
{"formula": "NaAlF4", "space_group": "P2_1/c", "property": "spin–orbit splittings at the band edges", "method": {"name": "r²SCAN with spin–orbit coupling", "program": "dft", "known_error": "In our tests on 11 semiconductors with no atom heavier than tellurium, r²SCAN's split-off energies were typically 5% under the measured ones (in Carrier and Wei, arXiv:cond-mat/0403409), while its gaps are usually too narrow, and its spin splittings have had only one test against measurement (Sakano et al., arXiv:1205.3005)."}, "notes": ["The bands, and so the gap, were made self-consistent with spin–orbit coupling, with no atom moved.", "The crystal has an inversion, which with time reversal keeps every level twofold, so no band's spins are split.", "The remaining notes are on the crystal's structure and ground state.", "The gap of a halide in r²SCAN is typically 25 to 35% too narrow, by our tests."], "caution": "The crystal's structure or ground state is in some doubt; see the notes after the results.", "structure": {"cell": {"a": 5.724, "b": 4.741, "c": 5.266, "beta": 106.78}, "sites": [["Na", "2a", 0, 0, 0], ["Al", "2d", 0.5, 0, 0.5], ["F", "4e", 0.2034, 0.1339, 0.4117], ["F", "4e", 0.4043, 0.725, 0.6996]], "relaxed_in": "r²SCAN", "starting_structure": "a calculated one from the Alexandria database"}, "values": {"r²SCAN_gap_without_the_coupling_eV": 7.99, "r²SCAN_gap_with_the_coupling_eV": 7.99, "valence_top_at": "Γ", "conduction_bottom_at": "Γ", "valence_spin_splitting_meV": 0, "valence_spin_splitting_coefficient_α_eV_Å": 0, "conduction_spin_splitting_meV": 0, "conduction_spin_splitting_coefficient_α_eV_Å": 0}, "ground_state": {"method": "r²SCAN", "program": "dft", "energy_above_hull_meV_per_atom": 11, "magnetic_order": "none"}, "notes_on_the_results": {"notes": ["Without the coupling, neither edge is a threefold level that lies clear of the other bands, so no split-off energy is given.", "The remaining notes are on the crystal's structure and ground state.", "Another structure of this formula, a measured one (COD 1507767) in space group Cmcm, lies 9 meV per atom below the crystal."]}, "run_times": {"this_property": ["r²SCAN+SOC single point with band energies (12 atoms, 72 k-points, with a search for the band edges over many further k-points): 6 s on 16 vCPUs (Intel Xeon)."]}}